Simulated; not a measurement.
{"material": "amorphous Ga₁O₁.₀₉N₀.₂₇ on InP", "family": "amorphous insulators on silicon, germanium and other cubic channels", "design": {"channel": "InP", "host": "Ga", "guest": null, "share": 0.2, "nitrogen": 0.2}, "what": "one periodic stack of amorphous Ga₁O₁.₀₉N₀.₂₇ and InP(001), with two interfaces", "formula": "Ga75In48N23O90P40", "method": "A stack is periodic, with two abrupt interfaces on InP(001), and has no native oxide, interlayer, hydrogen or fixed charge. Both of the channel's faces end in In. The insulator has just enough extra anions to take the electrons of the faces' cut bonds. The insulator was melted and quenched between the faces by the learned potential PET-MAD, with every mass set to 25 u, under restraints that keep the channel whole, its back bonds free of anions, the anions apart and the film unpolarised. Then r²SCAN relaxed it for up to about eight steps at one k-point, with the channel's inner planes held, and lined up the two sides by the potentials at their atoms. The insulator's edges are medians over 6 cells of the glass alone, which PET-MAD quenched and r²SCAN relaxed. They are from PBE0 with 1/ε∞ of exact exchange, in one snapshot of PET-MAD's zero-point and 300 K vibrations. The channel's edges are HSE06's at r²SCAN's lattice, with the valence edge raised as spin–orbit coupling raises r²SCAN's. The code is our DFT code, but for the channel's lattice and spin–orbit shift and the glass's ε∞, which are VASP's.", "check_against_measurements": {"summary": "This method failed its check, against internal photoemission from one group on 12 channels and photoemission from seven groups on silicon. Between channels, a change in the insulator's conduction edge over the channel's valence edge was 0.68 eV off (root mean square), where 0.5 was allowed and predicting no change gives 0.70. A change of insulator was 0.69 eV off for electrons, against 0.64, and 0.87 for holes, against 0.92. Without silica, both were about twice as far off as predicting no change. Against internal photoemission, the conduction edges of insulators other than silica lay 0.5 eV too low on silicon, on average, and 0.5 eV too high on germanium. Barriers for holes were 0.7 eV too high on average, and Al₂O₃'s and HfO₂'s on silicon 0.9 to 2.3 eV too high. Nine of the alloy channels weren't compared, SiGe among them. The channel's gap, which the barrier for electrons subtracts, is unchecked, as are the density, the permittivity and the bonds.", "properties": {}}, "caveats": ["The potential feels no long-range field, and it sets where the ions near the interface end up, and so the interface's dipole. Melting eight pairs again in r²SCAN moved their mean barriers by up to 0.7 eV, and the standard errors leave that out.", "A stack has a gap if r²SCAN gives it over 0.3 eV at its one k-point. The others are averaged in, and the mean is unsound if they are the majority.", "By our own rule, a cell is partly crystallised if its cations' strongest Bragg peak is over half a perfect crystal's. Glassy ones have 0.15 to 0.4 of it, and some lie between.", "The hybrid's gaps of these glasses can miss those of real films by about 2 eV either way. Silica's is 9.9 eV against a measured 8.9 (Afanas'ev and Stesmans, 2000)."], "this_stack": {"electron_barrier_ev": 1.057, "hole_barrier_ev": 1.25, "r2scan_gap_at_one_k_point_ev": 1.205}, "mean_of_all_stacks": {"electron_barrier_ev": 0.614, "hole_barrier_ev": 1.69, "percent_with_a_gap": 100.0}, "partly_crystallised": false, "strongest_bragg_peak_of_the_cations": 0.167, "mean_atom_of_the_channel_faces": {"bonds_to_insulator_anions": 2.25, "bonds_to_insulator_cations": 0.375, "bonds_along_the_face": 0.0, "share_with_under_four_bonds": 0.0}, "largest_force_left_ev_angstrom": 0.536, "quench_ps": 13.8, "structure_from_learned_potential": {"lattice_angstrom": [[11.81, 0.0, 0.0], [0.0, 11.81, 0.0], [0.0, 0.0, 35.167]], "sites_fractional": [["In", 0.9796, 0.9901, 0.4314], ["In", 0.2611, 0.2722, 0.409], ["In", 0.0159, 0.4729, 0.427], ["In", 0.3106, 0.8073, 0.423], ["In", 0.5383, 0.0485, 0.4327], ["In", 0.7831, 0.2517, 0.4209], ["In", 0.5024, 0.5242, 0.4073], ["In", 0.7688, 0.7508, 0.4114], ["P", 0.1211, 0.3846, 0.371], ["P", 0.3909, 0.1257, 0.3815], ["P", 0.1318, 0.8842, 0.3873], ["P", 0.3771, 0.6579, 0.3735], ["P", 0.6401, 0.3791, 0.3799], ["P", 0.8874, 0.1182, 0.3772], ["P", 0.6314, 0.8905, 0.3811], ["P", 0.8989, 0.6145, 0.3803], ["In", 0.9991, 0.2493, 0.3342], ["In", 0.2527, 0.0033, 0.3387], ["In", 0.0124, 0.755, 0.3387], ["In", 0.2573, 0.5116, 0.3354], ["In", 0.5079, 0.2565, 0.3372], ["In", 0.754, 0.0032, 0.3357], ["In", 0.5155, 0.7687, 0.3344], ["In", 0.7592, 0.5047, 0.3365], ["P", 0.125, 0.125, 0.2938], ["P", 0.375, 0.375, 0.2938], ["P", 0.125, 0.625, 0.2938], ["P", 0.375, 0.875, 0.2938], ["P", 0.625, 0.125, 0.2938], ["P", 0.875, 0.375, 0.2938], ["P", 0.625, 0.625, 0.2938], ["P", 0.875, 0.875, 0.2938], ["In", 0.0, 0.0, 0.2519], ["In", 0.25, 0.25, 0.2519], ["In", 0.0, 0.5, 0.2519], ["In", 0.25, 0.75, 0.2519], ["In", 0.5, 0.0, 0.2519], ["In", 0.75, 0.25, 0.2519], ["In", 0.5, 0.5, 0.2519], ["In", 0.75, 0.75, 0.2519], ["P", 0.125, 0.375, 0.2099], ["P", 0.375, 0.125, 0.2099], ["P", 0.125, 0.875, 0.2099], ["P", 0.375, 0.625, 0.2099], ["P", 0.625, 0.375, 0.2099], ["P", 0.875, 0.125, 0.2099], ["P", 0.625, 0.875, 0.2099], ["P", 0.875, 0.625, 0.2099], ["In", 0.0, 0.25, 0.1679], ["In", 0.25, 0.0, 0.1679], ["In", 0.0, 0.75, 0.1679], ["In", 0.25, 0.5, 0.1679], ["In", 0.5, 0.25, 0.1679], ["In", 0.75, 0.0, 0.1679], ["In", 0.5, 0.75, 0.1679], ["In", 0.75, 0.5, 0.1679], ["P", 0.125, 0.125, 0.1259], ["P", 0.375, 0.375, 0.1259], ["P", 0.125, 0.625, 0.1259], ["P", 0.375, 0.875, 0.1259], ["P", 0.625, 0.125, 0.1259], ["P", 0.875, 0.375, 0.1259], ["P", 0.625, 0.625, 0.1259], ["P", 0.875, 0.875, 0.1259], ["In", 0.9972, 0.0004, 0.084], ["In", 0.2476, 0.2566, 0.0836], ["In", 0.999, 0.5041, 0.082], ["In", 0.2517, 0.7472, 0.083], ["In", 0.4988, 0.0025, 0.0831], ["In", 0.753, 0.2475, 0.0865], ["In", 0.4932, 0.5083, 0.0843], ["In", 0.7489, 0.7542, 0.081], ["P", 0.1416, 0.3928, 0.0381], ["P", 0.3752, 0.1348, 0.0431], ["P", 0.114, 0.8661, 0.0419], ["P", 0.3768, 0.6274, 0.0371], ["P", 0.6207, 0.3712, 0.0495], ["P", 0.8797, 0.1345, 0.0413], ["P", 0.6319, 0.8903, 0.0374], ["P", 0.8681, 0.6226, 0.0363], ["In", 0.9913, 0.2827, 0.0044], ["In", 0.239, 0.0073, 0.0091], ["In", 0.0277, 0.7119, 0.9967], ["In", 0.2773, 0.4914, 0.9851], ["In", 0.5154, 0.2548, 0.0002], ["In", 0.7398, 0.0418, 0.9956], ["In", 0.4794, 0.7858, 0.0], ["In", 0.7396, 0.4732, 0.001], ["Ga", 0.8608, 0.2149, 0.7717], ["O", 0.4259, 0.0663, 0.9196], ["O", 0.771, 0.7408, 0.9395], ["O", 0.6003, 0.3786, 0.7437], ["Ga", 0.381, 0.0472, 0.5578], ["Ga", 0.7069, 0.1342, 0.8387], ["Ga", 0.7365, 0.963, 0.7743], ["N", 0.7622, 0.9896, 0.5276], ["O", 0.6927, 0.4223, 0.4824], ["N", 0.5125, 0.3136, 0.9011], ["O", 0.6196, 0.3989, 0.9631], ["O", 0.2527, 0.639, 0.7914], ["Ga", 0.9465, 0.8853, 0.8347], ["O", 0.0908, 0.4695, 0.5515], ["O", 0.3931, 0.6493, 0.8634], ["Ga", 0.6978, 0.2967, 0.5697], ["O", 0.1587, 0.5861, 0.7093], ["Ga", 0.599, 0.288, 0.4859], ["Ga", 0.8422, 0.392, 0.4981], ["Ga", 0.0138, 0.1305, 0.8361], ["Ga", 0.9371, 0.41, 0.6793], ["O", 0.8004, 0.9833, 0.6736], ["O", 0.5533, 0.8924, 0.665], ["Ga", 0.6334, 0.5742, 0.4906], ["O", 0.0655, 0.2742, 0.5186], ["Ga", 0.2542, 0.2919, 0.8532], ["Ga", 0.4958, 0.6056, 0.575], ["O", 0.3774, 0.5425, 0.9381], ["O", 0.1634, 0.3148, 0.4569], ["N", 0.3753, 0.2962, 0.8199], ["O", 0.4012, 0.232, 0.7317], ["Ga", 0.6836, 0.7481, 0.5564], ["Ga", 0.3493, 0.3288, 0.7683], ["Ga", 0.9612, 0.2361, 0.5561], ["O", 0.104, 0.2572, 0.8326], ["O", 0.4422, 0.9069, 0.4494], ["O", 0.2394, 0.975, 0.5386], ["Ga", 0.1406, 0.7114, 0.9208], ["N", 0.4892, 0.549, 0.4684], ["Ga", 0.8751, 0.8436, 0.9271], ["N", 0.477, 0.685, 0.6205], ["N", 0.6453, 0.0073, 0.8149], ["Ga", 0.4163, 0.3513, 0.5455], ["Ga", 0.1082, 0.0302, 0.5155], ["O", 0.2172, 0.3835, 0.614], ["O", 0.8089, 0.2731, 0.6805], ["O", 0.7505, 0.4213, 0.5976], ["O", 0.9966, 0.2848, 0.6041], ["Ga", 0.5143, 0.4616, 0.928], ["O", 0.1364, 0.6575, 0.8725], ["O", 0.3222, 0.7478, 0.4786], ["O", 0.332, 0.0128, 0.6784], ["Ga", 0.9448, 0.9265, 0.6588], ["O", 0.1341, 0.6943, 0.5451], ["O", 0.0102, 0.0871, 0.5556], ["O", 0.0035, 0.5101, 0.8103], ["Ga", 0.8904, 0.4981, 0.7733], ["N", 0.0877, 0.3337, 0.6809], ["O", 0.0303, 0.8956, 0.5274], ["Ga", 0.0333, 0.5943, 0.526], ["O", 0.8799, 0.3986, 0.9779], ["O", 0.9387, 0.731, 0.8447], ["Ga", 0.0715, 0.4246, 0.5996], ["Ga", 0.7836, 0.1218, 0.4997], ["O", 0.1554, 0.8984, 0.6079], ["O", 0.9986, 0.0737, 0.6517], ["O", 0.8491, 0.8728, 0.4484], ["N", 0.6031, 0.5715, 0.9014], ["O", 0.5072, 0.7482, 0.9426], ["N", 0.1877, 0.1246, 0.6189], ["O", 0.3854, 0.9417, 0.6006], ["Ga", 0.5862, 0.0471, 0.9202], ["Ga", 0.7146, 0.4827, 0.874], ["O", 0.3398, 0.2115, 0.5556], ["Ga", 0.4394, 0.4082, 0.6378], ["Ga", 0.2704, 0.9893, 0.6336], ["N", 0.5572, 0.6552, 0.7261], ["O", 0.8501, 0.9875, 0.9516], ["O", 0.0159, 0.7872, 0.9416], ["Ga", 0.2452, 0.5416, 0.7517], ["O", 0.3557, 0.4199, 0.4166], ["Ga", 0.6958, 0.8735, 0.6839], ["O", 0.7275, 0.6791, 0.465], ["Ga", 0.8897, 0.9156, 0.553], ["O", 0.0531, 0.9873, 0.8248], ["O", 0.5699, 0.3095, 0.5384], ["N", 0.7093, 0.1317, 0.8932], ["O", 0.4163, 0.2521, 0.6299], ["O", 0.4221, 0.6974, 0.5387], ["O", 0.0222, 0.2659, 0.9464], ["O", 0.9627, 0.4497, 0.7304], ["O", 0.539, 0.0886, 0.5817], ["Ga", 0.1197, 0.1644, 0.9212], ["O", 0.672, 0.2399, 0.6176], ["O", 0.0042, 0.212, 0.7568], ["Ga", 0.1743, 0.4876, 0.664], ["Ga", 0.5458, 0.1559, 0.6293], ["Ga", 0.6635, 0.2676, 0.9237], ["O", 0.1148, 0.0771, 0.4662], ["N", 0.8148, 0.26, 0.5331], ["Ga", 0.3829, 0.2355, 0.9234], ["Ga", 0.6155, 0.9824, 0.5504], ["N", 0.9144, 0.3437, 0.4525], ["Ga", 0.1128, 0.4007, 0.81], ["Ga", 0.4527, 0.7729, 0.721], ["O", 0.7737, 0.1038, 0.7459], ["Ga", 0.1593, 0.4023, 0.5059], ["O", 0.9914, 0.5038, 0.9042], ["O", 0.3791, 0.3254, 0.9696], ["Ga", 0.32, 0.9537, 0.934], ["Ga", 0.544, 0.6107, 0.8492], ["O", 0.0146, 0.5056, 0.6405], ["Ga", 0.0792, 0.326, 0.7341], ["O", 0.7987, 0.6647, 0.6006], ["Ga", 0.3946, 0.4099, 0.4669], ["O", 0.6111, 0.8166, 0.5093], ["Ga", 0.7055, 0.6989, 0.7356], ["O", 0.4526, 0.2693, 0.4723], ["Ga", 0.657, 0.3821, 0.7915], ["O", 0.4752, 0.9777, 0.5232], ["Ga", 0.9835, 0.5834, 0.8597], ["Ga", 0.3497, 0.65, 0.6482], ["O", 0.0842, 0.5292, 0.4797], ["Ga", 0.7775, 0.5437, 0.5677], ["O", 0.1918, 0.0414, 0.9504], ["Ga", 0.3624, 0.6091, 0.5008], ["Ga", 0.5233, 0.5021, 0.7186], ["O", 0.8325, 0.8584, 0.7991], ["N", 0.5956, 0.4665, 0.8324], ["O", 0.627, 0.8624, 0.5862], ["Ga", 0.5058, 0.3282, 0.8462], ["Ga", 0.761, 0.8295, 0.4899], ["O", 0.9093, 0.1168, 0.4692], ["O", 0.7802, 0.3645, 0.9031], ["Ga", 0.2778, 0.2428, 0.6039], ["Ga", 0.2527, 0.6007, 0.8408], ["Ga", 0.7071, 0.3674, 0.6513], ["O", 0.0331, 0.8221, 0.6823], ["Ga", 0.8531, 0.0651, 0.9043], ["O", 0.2775, 0.8026, 0.9174], ["Ga", 0.0582, 0.0279, 0.6027], ["Ga", 0.453, 0.8355, 0.4988], ["Ga", 0.6426, 0.73, 0.9121], ["O", 0.4481, 0.4543, 0.5861], ["O", 0.39, 0.4756, 0.7454], ["O", 0.9286, 0.9216, 0.604], ["Ga", 0.0317, 0.2256, 0.4685], ["N", 0.6236, 0.1481, 0.9644], ["O", 0.8097, 0.3643, 0.7822], ["N", 0.245, 0.2312, 0.9005], ["O", 0.1952, 0.6461, 0.6384], ["N", 0.3162, 0.4477, 0.5127], ["O", 0.9942, 0.1225, 0.8905], ["O", 0.6263, 0.2527, 0.8201], ["O", 0.3651, 0.91, 0.9826], ["O", 0.3401, 0.4972, 0.6652], ["O", 0.77, 0.7317, 0.684], ["Ga", 0.0804, 0.2078, 0.6497], ["N", 0.5822, 0.1294, 0.6837], ["Ga", 0.8047, 0.6265, 0.649], ["O", 0.7997, 0.49, 0.671], ["O", 0.7008, 0.8593, 0.7366], ["O", 0.8606, 0.1545, 0.8211], ["Ga", 0.7508, 0.1297, 0.6927], ["Ga", 0.794, 0.7029, 0.8224], ["O", 0.867, 0.9214, 0.8808], ["Ga", 0.9251, 0.3873, 0.9268], ["O", 0.2084, 0.4511, 0.8485], ["O", 0.8221, 0.5573, 0.8473], ["O", 0.8812, 0.5234, 0.5278], ["N", 0.6683, 0.1609, 0.4616], ["Ga", 0.1543, 0.8385, 0.5582], ["Ga", 0.3892, 0.6865, 0.9155], ["O", 0.1591, 0.6272, 0.9665], ["O", 0.4691, 0.9128, 0.7389], ["Ga", 0.6314, 0.8914, 0.8475], ["Ga", 0.1534, 0.7262, 0.6821], ["Ga", 0.4994, 0.8405, 0.6177], ["O", 0.3244, 0.7463, 0.691], ["N", 0.6388, 0.5968, 0.546], ["O", 0.6058, 0.9031, 0.8995], ["N", 0.5592, 0.4021, 0.6731], ["Ga", 0.47, 0.0107, 0.6994], ["N", 0.1925, 0.389, 0.7642], ["O", 0.8275, 0.7751, 0.5355], ["Ga", 0.5296, 0.2716, 0.7084], ["O", 0.7953, 0.6272, 0.7719], ["N", 0.649, 0.7359, 0.8469]]}, "structure_after_r2scan": {"lattice_angstrom": [[11.81, 0.0, 0.0], [0.0, 11.81, 0.0], [0.0, 0.0, 35.167]], "sites_fractional": [["In", 0.9663, 0.9777, 0.4338], ["In", 0.2479, 0.2613, 0.4099], ["In", 0.0072, 0.4545, 0.4293], ["In", 0.2982, 0.7955, 0.4226], ["In", 0.5287, 0.0312, 0.4328], ["In", 0.7659, 0.2437, 0.4211], ["In", 0.4897, 0.5134, 0.4083], ["In", 0.7612, 0.7395, 0.4115], ["P", 0.1133, 0.3789, 0.3711], ["P", 0.3841, 0.1189, 0.3823], ["P", 0.1226, 0.8791, 0.3877], ["P", 0.3718, 0.6511, 0.373], ["P", 0.6327, 0.3753, 0.3797], ["P", 0.8812, 0.1123, 0.379], ["P", 0.6278, 0.8838, 0.3813], ["P", 0.8956, 0.6066, 0.3812], ["In", 0.9923, 0.2425, 0.3347], ["In", 0.2481, 0.9987, 0.3393], ["In", 0.0072, 0.7499, 0.3392], ["In", 0.2516, 0.5055, 0.3358], ["In", 0.5014, 0.2508, 0.3377], ["In", 0.7507, 0.9991, 0.3361], ["In", 0.511, 0.7639, 0.3347], ["In", 0.7556, 0.5011, 0.3367], ["P", 0.125, 0.125, 0.2938], ["P", 0.375, 0.375, 0.2938], ["P", 0.125, 0.625, 0.2938], ["P", 0.375, 0.875, 0.2938], ["P", 0.625, 0.125, 0.2938], ["P", 0.875, 0.375, 0.2938], ["P", 0.625, 0.625, 0.2938], ["P", 0.875, 0.875, 0.2938], ["In", 0.0, 0.0, 0.2519], ["In", 0.25, 0.25, 0.2519], ["In", 0.0, 0.5, 0.2519], ["In", 0.25, 0.75, 0.2519], ["In", 0.5, 0.0, 0.2519], ["In", 0.75, 0.25, 0.2519], ["In", 0.5, 0.5, 0.2519], ["In", 0.75, 0.75, 0.2519], ["P", 0.125, 0.375, 0.2099], ["P", 0.375, 0.125, 0.2099], ["P", 0.125, 0.875, 0.2099], ["P", 0.375, 0.625, 0.2099], ["P", 0.625, 0.375, 0.2099], ["P", 0.875, 0.125, 0.2099], ["P", 0.625, 0.875, 0.2099], ["P", 0.875, 0.625, 0.2099], ["In", 0.0, 0.25, 0.1679], ["In", 0.25, 0.0, 0.1679], ["In", 0.0, 0.75, 0.1679], ["In", 0.25, 0.5, 0.1679], ["In", 0.5, 0.25, 0.1679], ["In", 0.75, 0.0, 0.1679], ["In", 0.5, 0.75, 0.1679], ["In", 0.75, 0.5, 0.1679], ["P", 0.125, 0.125, 0.1259], ["P", 0.375, 0.375, 0.1259], ["P", 0.125, 0.625, 0.1259], ["P", 0.375, 0.875, 0.1259], ["P", 0.625, 0.125, 0.1259], ["P", 0.875, 0.375, 0.1259], ["P", 0.625, 0.625, 0.1259], ["P", 0.875, 0.875, 0.1259], ["In", 0.9987, 0.9972, 0.0839], ["In", 0.2496, 0.2531, 0.0834], ["In", 0.9987, 0.5018, 0.0817], ["In", 0.2532, 0.7441, 0.0825], ["In", 0.5005, 0.9986, 0.083], ["In", 0.7547, 0.2452, 0.0861], ["In", 0.4947, 0.5056, 0.0843], ["In", 0.7511, 0.7503, 0.0808], ["P", 0.1371, 0.3843, 0.0377], ["P", 0.3738, 0.1271, 0.0429], ["P", 0.1102, 0.8577, 0.0419], ["P", 0.3731, 0.6172, 0.0367], ["P", 0.6162, 0.3627, 0.0496], ["P", 0.8754, 0.1253, 0.0408], ["P", 0.6282, 0.8809, 0.0371], ["P", 0.8633, 0.6137, 0.0356], ["In", 0.985, 0.274, 0.0043], ["In", 0.2383, 0.9966, 0.0096], ["In", 0.0243, 0.7027, 0.9968], ["In", 0.2696, 0.4777, 0.9853], ["In", 0.5129, 0.2448, 0.999], ["In", 0.7351, 0.0294, 0.9953], ["In", 0.477, 0.7726, 0.9993], ["In", 0.7299, 0.4631, 0.9994], ["Ga", 0.8503, 0.1873, 0.7715], ["O", 0.4166, 0.0459, 0.9205], ["O", 0.7597, 0.7183, 0.9394], ["O", 0.587, 0.3578, 0.7443], ["Ga", 0.3657, 0.0254, 0.5573], ["Ga", 0.6951, 0.1069, 0.8374], ["Ga", 0.7243, 0.9336, 0.7727], ["N", 0.7446, 0.978, 0.531], ["O", 0.675, 0.4038, 0.4827], ["N", 0.5013, 0.2912, 0.9008], ["O", 0.607, 0.3835, 0.9635], ["O", 0.242, 0.6081, 0.7923], ["Ga", 0.9323, 0.8588, 0.834], ["O", 0.0735, 0.458, 0.5549], ["O", 0.3816, 0.6242, 0.8641], ["Ga", 0.6754, 0.2669, 0.5714], ["O", 0.1545, 0.56, 0.7102], ["Ga", 0.5818, 0.2696, 0.4863], ["Ga", 0.8238, 0.3738, 0.4995], ["Ga", 0.0023, 0.1042, 0.8368], ["Ga", 0.9086, 0.3868, 0.6819], ["O", 0.7865, 0.955, 0.6731], ["O", 0.5404, 0.8425, 0.6665], ["Ga", 0.6192, 0.558, 0.4908], ["O", 0.0472, 0.2634, 0.5198], ["Ga", 0.243, 0.2623, 0.8525], ["Ga", 0.4807, 0.5854, 0.5724], ["O", 0.3681, 0.5226, 0.9381], ["O", 0.1441, 0.3056, 0.4568], ["N", 0.3635, 0.261, 0.8191], ["O", 0.3966, 0.1893, 0.7315], ["Ga", 0.6805, 0.7243, 0.5614], ["Ga", 0.3371, 0.2923, 0.7676], ["Ga", 0.9435, 0.2226, 0.5575], ["O", 0.0924, 0.2301, 0.8319], ["O", 0.433, 0.8887, 0.4483], ["O", 0.2225, 0.9621, 0.5389], ["Ga", 0.1302, 0.6921, 0.9202], ["N", 0.4742, 0.5338, 0.469], ["Ga", 0.8636, 0.8213, 0.9268], ["N", 0.4567, 0.6586, 0.618], ["N", 0.6345, 0.9798, 0.8136], ["Ga", 0.3978, 0.3296, 0.5457], ["Ga", 0.0921, 0.0211, 0.5164], ["O", 0.1916, 0.3683, 0.6165], ["O", 0.799, 0.2469, 0.6791], ["O", 0.7285, 0.3934, 0.5986], ["O", 0.9784, 0.2717, 0.6057], ["Ga", 0.5035, 0.4398, 0.9273], ["O", 0.1252, 0.6336, 0.8725], ["O", 0.308, 0.7317, 0.4772], ["O", 0.3812, 0.0267, 0.6595], ["Ga", 0.9315, 0.9024, 0.6583], ["O", 0.1158, 0.6826, 0.5445], ["O", 0.9983, 0.0757, 0.5577], ["O", 0.9942, 0.4847, 0.8105], ["Ga", 0.8743, 0.4734, 0.7757], ["N", 0.0668, 0.3227, 0.6801], ["O", 0.0141, 0.8856, 0.5269], ["Ga", 0.0138, 0.5795, 0.5283], ["O", 0.8698, 0.3844, 0.9777], ["O", 0.9233, 0.7055, 0.845], ["Ga", 0.0451, 0.4185, 0.6033], ["Ga", 0.767, 0.105, 0.501], ["O", 0.141, 0.8825, 0.6083], ["O", 0.9805, 0.0543, 0.6531], ["O", 0.8354, 0.858, 0.4503], ["N", 0.5941, 0.5476, 0.9008], ["O", 0.4995, 0.7247, 0.9426], ["N", 0.1716, 0.107, 0.6217], ["O", 0.363, 0.9019, 0.5962], ["Ga", 0.5759, 0.025, 0.92], ["Ga", 0.7025, 0.4575, 0.8726], ["O", 0.3171, 0.1947, 0.5563], ["Ga", 0.4336, 0.3892, 0.6365], ["Ga", 0.2638, 0.9725, 0.6304], ["N", 0.5384, 0.6352, 0.7225], ["O", 0.8388, 0.9659, 0.9511], ["O", 0.0065, 0.7698, 0.9409], ["Ga", 0.2375, 0.5117, 0.7529], ["O", 0.3425, 0.4093, 0.417], ["Ga", 0.688, 0.8389, 0.682], ["O", 0.7149, 0.6597, 0.4638], ["Ga", 0.8738, 0.9029, 0.553], ["O", 0.0389, 0.9612, 0.8245], ["O", 0.5508, 0.2837, 0.5385], ["N", 0.6972, 0.1068, 0.8918], ["O", 0.3967, 0.239, 0.6294], ["O", 0.4087, 0.6817, 0.5371], ["O", 0.0105, 0.2465, 0.9464], ["O", 0.9463, 0.4296, 0.7319], ["O", 0.5116, 0.0619, 0.5834], ["Ga", 0.108, 0.1429, 0.9217], ["O", 0.6414, 0.2122, 0.6188], ["O", 0.9891, 0.1869, 0.7524], ["Ga", 0.1748, 0.4542, 0.6669], ["Ga", 0.5112, 0.1235, 0.6332], ["Ga", 0.6524, 0.2431, 0.9214], ["O", 0.1035, 0.0679, 0.467], ["N", 0.7966, 0.2426, 0.5344], ["Ga", 0.3719, 0.2135, 0.9239], ["Ga", 0.5974, 0.9614, 0.5516], ["N", 0.8985, 0.3281, 0.4538], ["Ga", 0.1037, 0.3754, 0.8103], ["Ga", 0.4502, 0.7644, 0.7085], ["O", 0.7653, 0.0743, 0.7456], ["Ga", 0.1428, 0.3899, 0.5085], ["O", 0.9756, 0.4839, 0.904], ["O", 0.3687, 0.3049, 0.9694], ["Ga", 0.3094, 0.9339, 0.9343], ["Ga", 0.5321, 0.5857, 0.8495], ["O", 0.9558, 0.4963, 0.6391], ["Ga", 0.0616, 0.3088, 0.734], ["O", 0.7771, 0.6386, 0.6011], ["Ga", 0.3803, 0.3956, 0.4673], ["O", 0.5989, 0.798, 0.509], ["Ga", 0.6909, 0.668, 0.7323], ["O", 0.4357, 0.2539, 0.4717], ["Ga", 0.6454, 0.3572, 0.7916], ["O", 0.4607, 0.9599, 0.5219], ["Ga", 0.9703, 0.5595, 0.859], ["Ga", 0.3272, 0.6245, 0.6437], ["O", 0.067, 0.5148, 0.4824], ["Ga", 0.7565, 0.5152, 0.5689], ["O", 0.1828, 0.0223, 0.9514], ["Ga", 0.3454, 0.5939, 0.5002], ["Ga", 0.5064, 0.4812, 0.7169], ["O", 0.8203, 0.8298, 0.7978], ["N", 0.5813, 0.4405, 0.8322], ["O", 0.6107, 0.8405, 0.5869], ["Ga", 0.4922, 0.301, 0.8454], ["Ga", 0.7459, 0.8042, 0.4903], ["O", 0.898, 0.0979, 0.4733], ["O", 0.7685, 0.3415, 0.9028], ["Ga", 0.2579, 0.228, 0.6052], ["Ga", 0.2417, 0.5743, 0.8418], ["Ga", 0.6894, 0.3404, 0.6515], ["O", 0.0209, 0.7953, 0.6801], ["Ga", 0.8408, 0.0413, 0.9036], ["O", 0.2682, 0.7831, 0.9176], ["Ga", 0.0431, 0.0108, 0.6042], ["Ga", 0.4428, 0.816, 0.4981], ["Ga", 0.6331, 0.7062, 0.9109], ["O", 0.4327, 0.4347, 0.5848], ["O", 0.3767, 0.4389, 0.7436], ["O", 0.9159, 0.9016, 0.6038], ["Ga", 0.0156, 0.2125, 0.4699], ["N", 0.6165, 0.1307, 0.9636], ["O", 0.7981, 0.3362, 0.7829], ["N", 0.2341, 0.2073, 0.9007], ["O", 0.1693, 0.6026, 0.6386], ["N", 0.3004, 0.4318, 0.513], ["O", 0.9833, 0.0983, 0.891], ["O", 0.6146, 0.2268, 0.8197], ["O", 0.3588, 0.894, 0.9828], ["O", 0.3347, 0.4764, 0.6651], ["O", 0.768, 0.7, 0.6827], ["Ga", 0.0564, 0.1925, 0.6496], ["N", 0.5771, 0.1102, 0.6866], ["Ga", 0.82, 0.5907, 0.6481], ["O", 0.7707, 0.4653, 0.6746], ["O", 0.6823, 0.8302, 0.7352], ["O", 0.8501, 0.1285, 0.8209], ["Ga", 0.7405, 0.1026, 0.6928], ["Ga", 0.7789, 0.6777, 0.8213], ["O", 0.8535, 0.8976, 0.8801], ["Ga", 0.9124, 0.3661, 0.9266], ["O", 0.1997, 0.4236, 0.8488], ["O", 0.8091, 0.5287, 0.8443], ["O", 0.863, 0.5039, 0.5292], ["N", 0.6555, 0.146, 0.4615], ["Ga", 0.1381, 0.8263, 0.5577], ["Ga", 0.3791, 0.6666, 0.9159], ["O", 0.1512, 0.6123, 0.9666], ["O", 0.4288, 0.8961, 0.7345], ["Ga", 0.6203, 0.8673, 0.8475], ["Ga", 0.1394, 0.6976, 0.6813], ["Ga", 0.4815, 0.8143, 0.6173], ["O", 0.3046, 0.7362, 0.6822], ["N", 0.6252, 0.5785, 0.5457], ["O", 0.595, 0.8811, 0.8995], ["N", 0.5451, 0.3783, 0.6737], ["Ga", 0.4507, 0.0193, 0.7066], ["N", 0.1815, 0.3586, 0.7639], ["O", 0.8157, 0.7595, 0.5362], ["Ga", 0.5241, 0.2512, 0.7095], ["O", 0.7757, 0.5996, 0.7711], ["N", 0.6375, 0.7116, 0.8477]]}, "definitions": "The barrier for holes is the channel's valence edge less the insulator's, and that for electrons is the insulator's conduction edge less the channel's. By our own rule, the glass's valence edge passes over one filled level for every 20 anions, which in oxides usually puts it 0.2 to 0.7 eV under the highest, and with nitrogen can put it further. Its conduction edge passes over up to as many empty levels that are spread over fewer than ten atoms.", "run_times": ["r²SCAN and HSE06 on the channel's crystal in our DFT code (8 atoms): 28 s on 16 vCPUs (AMD EPYC).", "melt, quench and vibrations of the glass with PET-MAD, 6 runs (130 atoms): 6,587 to 6,992 s each on 4 vCPUs (AMD EPYC).", "r²SCAN relaxation of the glass in our DFT code, 6 runs (130 atoms): 190 to 612 s each on 16 vCPUs (AMD EPYC, Intel Xeon).", "levels of the glass in our DFT code, once with HSE06 and twice with dielectric-dependent PBE0, 6 runs (130 atoms): 542 to 1,882 s each on 16 vCPUs (AMD EPYC, Intel Xeon).", "melt and quench of the insulator on the channel with PET-MAD, 10 runs (276 atoms): 729 to 1,664 s each on 16 vCPUs (AMD EPYC, Intel Xeon).", "r²SCAN relaxation of the stack in our DFT code, 10 runs (276 atoms): 259 to 909 s each on 16 vCPUs (AMD EPYC, Intel Xeon)."]}